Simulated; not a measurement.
{"formula": "Ba2Be2HfO6", "space_group": "R-3m", "property": "band gap", "method": {"name": "HSE06, without phonons or spin–orbit coupling, but for the values that name the coupling", "program": "dft"}, "notes": ["The change that spin–orbit coupling makes to the gap is from HSE06 made self-consistent with it."], "values": {"band_gap_eV": 6.31, "gap_type": "direct", "valence_top_at": "Γ", "conduction_bottom_at": "Γ", "least_direct_gap_eV": 6.31, "band_gap_with_spin_orbit_eV": 6.3, "least_direct_gap_with_spin_orbit_eV": 6.3}, "structure": {"cell": {"a": 5.545, "c": 16.547}, "sites": [["Ba", "6c", 0, 0, 0.2225], ["Be", "6c", 0, 0, 0.4132], ["Hf", "3a", 0, 0, 0], ["O", "18h", 0.1605, 0.8395, 0.5903]], "relaxed_in": "r²SCAN", "starting_structure": "a calculated one from the Alexandria database"}, "ground_state": {"method": "r²SCAN", "program": "dft", "energy_above_hull_meV_per_atom": 34, "band_gap_eV": 5.29, "band_gap_with_spin_orbit_eV": 5.27, "magnetic_order": "none"}, "notes_on_the_results": {"on_the_method": {"known_error": "In our tests on 19 crystals other than halides to which it gave over 6 eV, HSE06 missed the measured gap, mostly an edge of absorption, by 0.65 eV on average, and was usually too narrow."}}, "run_times": {"this_property": ["HSE06 single point with band energies (11 atoms, 50 k-points, bands at 2 k-points): 15 s on 16 vCPUs (Intel Xeon).", "HSE06 single point (11 atoms, 25 k-points): 7 s on 16 vCPUs (Intel Xeon).", "HSE06+SOC single point (11 atoms, 25 k-points): 39 s on 16 vCPUs (Intel Xeon).", "Together these used 16 vCPU-minutes."]}}